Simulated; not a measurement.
{"title": "NH₂* + H* → NH₃(g), at two neighbouring top atoms (Ga–NH₂ and Ga–H) on otherwise H-covered Al₀.₅Ga₀.₅N(0001)", "sort": "recombinative desorption", "process": "epitaxy on Al₀.₅Ga₀.₅N from the vapour, or its doping, pretreatment or contamination", "equation": "NH₂* + H* → NH₃(g)", "surface": "H-covered Al₀.₅Ga₀.₅N(0001): the face that ends in Ga. Three top atoms in four bear H, except at the reacting site. The site is two neighbouring top atoms (Ga and Ga), of which the first bears NH₂ and the second H. In the equation, * marks a group on the surface.", "series": [{"series": "recombinative desorption, as the crystal changes (reaction: NH₂* + H* → NH₃(g); face: (0001); cover of the other sites: H; site: two neighbouring top atoms)", "what_changes": "the crystal", "here": "Al₀.₅Ga₀.₅N, at two neighbouring top atoms (Ga–NH₂ and Ga–H), with one top atom in four uncovered"}, {"series": "recombinative desorption, as the reaction changes (crystal: Al₀.₅Ga₀.₅N; face: (0001); cover of the other sites: H; site: two neighbouring top atoms)", "what_changes": "the reaction", "here": "NH₂* + H* → NH₃(g), at two neighbouring top atoms (Ga–NH₂ and Ga–H), with one top atom in four uncovered"}], "method": {"slab": "The slab has 8 atomic layers, and was built at the weighted mean of the r²SCAN+rVV10 lattice constants of GaN and AlN. Its atoms are in one fixed random arrangement, apart from the site's, and other arrangements would give other values. Its lowest two layers are held, as is the underside's ending of H on three dangling bonds in four and BF₃ on the fourth. The top's reconstruction and cover were chosen, and weren't tested against others. For this record DFT relaxed all but the 45 held atoms of the slab's 128 (Al₂₃Ga₂₅B₃N₄₉H₁₉F₉), in a periodic cell of 10.88 by 10.88 Å at 120° (1.02 nm²) that is 25 Å high. Any DFT that went into making the slab beforehand, as for its lattice constants, was done in our DFT code, another plane-wave PAW code.", "dft": "Plane-wave PAW DFT in VASP 6.6.1, with a cutoff of 500 eV, a 2×2 mesh of k-points shifted from Γ by 0.5 and 0.5 of a step, Gaussian smearing of 0.02 eV and a dipole correction. Each gas is one molecule in a box, at the same cutoff. The PAW datasets are VASP's Al, B_GW, F_GW_new, Ga_d, H_GW and N_GW_new, whose projectors are applied in real space on slabs. Structures were converged on r²SCAN+rVV10's own forces, to 0.03 eV/Å unless a doubt says otherwise, by our optimiser, in which a learned potential only chooses the next point. Each energy is then a single point from a fresh start, with its total moment held at a whole number. Where a closed shell on a slab had orbitals that polarise easily, or a narrow gap, a start with opposed moments was tried too, and a triplet if that won, if the gap was narrow or, in r²SCAN+rVV10, if one atom had filled and empty levels close together. A molecule with a small gap was tried at other total moments. Other methods began from r²SCAN+rVV10's moments, and on a slab kept an open shell's total. The lowest state is given, and that search can miss a lower one. The values in HSE06-D3(BJ), rev-vdW-DF2 and RPBE are such single points on r²SCAN+rVV10's structures, and not those methods' own minima or saddles. RPBE has no dispersion term, so can put a state that dispersion binds, as it does a large adsorbed molecule, far too high. Short launches in RPBE start each run, seed its spins, and print the charges of r²SCAN+rVV10's orbitals, which they then hold still. Their energies and forces, of which VASP can warn, aren't used.", "search": "Paths were searched with the potential PET-MAD (PET-MAD-S 1.6, learned from r²SCAN without spin), with D3(BJ) added. From 1 choice of reacting atoms it relaxed 95 poses with the bonds half made, tried to climb from 1 of them to saddles, and drove the bonds from 10 other starts, and found 5 paths, repeats included. One of the lowest paths was then tried in DFT. Each saddle has a negative curvature in DFT, and was followed down on both sides. A lower path, or another reaction altogether, may exist.", "zero_point_terms": "They are harmonic, from the vibrations of 12 atoms at and around the reacting bonds, with all the others held. Each is for r²SCAN+rVV10's own states, and needn't suit a method whose value is between others. DFT's are from central differences of 0.03 Å, which soften the turning of an X–H, so that a free H₂'s or HF's reads up to about 200i cm⁻¹. "}, "known_errors": ["This sort of step missed our check against measurements. Against 6 measured barriers to the desorption of H₂ from Si, Ge and diamond, and of HCl and HBr from Ge, with zero-point terms added and the lowest of our mechanisms for each, r²SCAN+rVV10 was off by 0.33 eV on average (15% of their mean size), and too high in 4. On the same structures the error was 0.34 eV (15%) in HSE06-D3(BJ), 0.43 eV (19%) in rev-vdW-DF2, 0.49 eV (21%) in RPBE. Of 8 differences over 0.3 eV between those cases, r²SCAN+rVV10 had the right sign in 8, and was off by 0.63 eV (39%) on average. Most of the references rest on desorption peaks with an assumed prefactor, and are uncertain by about 15%. The largest misses, on diamond, are each for one mechanism. These checks, and any counts of repeated searches, are from calculations in our DFT code, another code. On our DFT code's structures for 81 cases, VASP's barriers and energies differed from that code's by a mean 0.016 eV in r²SCAN+rVV10 (1.4% of their mean size), by 0.009 eV or less in HSE06-D3(BJ) and RPBE (under 1%), and by 0.031 eV in rev-vdW-DF2 (3%). In the 38 quickest of 64 cases that were repeated whole, r²SCAN+rVV10's values differed by a median 0.013 eV (1%). But three of those searches ended with another path or site, and had values up to fourfold, or 1.5 eV, apart.", "In 94 random steps of this kind, a second search with two to four times the tries found a path more than 0.1 eV lower, or one with no barrier, in 6, where barriers averaged 1.0 eV. Six slower ones hadn't ended, and neither search can find a mechanism that wasn't among its routes.", "In our DFT code, a finer k-mesh moved barriers and reaction energies by under 0.01 eV on average (under 1%), and by 0.17 eV at most.", "Energies are electronic ones, extrapolated to no smearing, with no zero-point, thermal or entropy terms and no spin–orbit coupling. They hold for this slab and coverage, and the slab's size wasn't varied for this case."], "doubts": ["Some of these results are doubtful; see the notes after them."], "reacting_bonds": {"site_and_mechanism": "the two groups join and leave", "bonds_to_form": ["N126–H125"], "bonds_to_break": ["Ga3–H125"], "bonds_free_to_break_or_stay": ["Ga6–N126"]}, "outcome": "One saddle was found on the path. The path's largest rise is from the path's start to the products apart.", "values": [{"quantity": "barrier", "definition": "The energy of the saddle less that of the path's start.", "eV": {"r²SCAN+rVV10": 1.87, "HSE06-D3(BJ)": 1.92, "rev-vdW-DF2": 1.7, "RPBE": 1.65}, "agreement": "The slab's 3 methods with dispersion span 0.22 eV, or 12% of r²SCAN+rVV10's value.", "zero_point_term_to_add_eV": {"r²SCAN+rVV10": -0.1}}, {"quantity": "reverse barrier", "definition": "The energy of the saddle less that of the path's end.", "eV": {"r²SCAN+rVV10": 0.49, "HSE06-D3(BJ)": 0.56, "rev-vdW-DF2": 0.51, "RPBE": 0.56}, "agreement": "The slab's 3 methods with dispersion span 0.07 eV, or 14% of r²SCAN+rVV10's value.", "zero_point_term_to_add_eV": {"r²SCAN+rVV10": -0.18}}, {"quantity": "largest rise", "definition": "Each method's own largest rise from one state to a later one, between the reactants and the products, among the states that it calculated. In r²SCAN+rVV10 it's from the path's start to the products apart.", "eV": {"r²SCAN+rVV10": 3.21, "HSE06-D3(BJ)": 3.29, "rev-vdW-DF2": 3.04, "RPBE": 2.39}, "agreement": "The slab's 3 methods with dispersion span 0.25 eV, or 8% of r²SCAN+rVV10's value.", "zero_point_term_to_add_eV": {"r²SCAN+rVV10": -0.05}}, {"quantity": "reaction energy"}, {"quantity": "reaction energy before anything leaves"}, {"quantity": "desorption energy of what leaves", "definition": "The energy of the products apart less that of the path's end. It includes the surface's relaxation afterwards, and no barrier to it was searched for.", "eV": {"r²SCAN+rVV10": 1.83, "HSE06-D3(BJ)": 1.93, "rev-vdW-DF2": 1.85, "RPBE": 1.3}, "agreement": "The slab's 3 methods with dispersion agree on the sign, and span 0.10 eV, or 5% of r²SCAN+rVV10's value. RPBE, without dispersion, has the same sign as r²SCAN+rVV10.", "zero_point_term_to_add_eV": {"r²SCAN+rVV10": -0.13}}], "rate_constants": {"about": "log₁₀ of rates in s⁻¹ over one saddle at one site, by harmonic transition-state theory. Each takes its method's energies, and r²SCAN+rVV10's quantum vibrations of the atoms that the zero-point terms cover, with those under 50 cm⁻¹ raised to that. The spread is that of the methods with dispersion. It isn't the whole error, since tunnelling, other paths, anharmonic motion and the other atoms' entropy are left out. None is given where a barrier is too low for the theory, or from a molecule that the method binds by under 3kT. They haven't been checked against measurements, and aren't rates of growth or etching.", "tables": [{"of": "From the path's start over the saddle. The products lie above this saddle, so the whole step can be far slower.", "rates": [{"celsius": 700, "log10_per_second": {"r²SCAN+rVV10": 4.5, "HSE06-D3(BJ)": 4.3, "rev-vdW-DF2": 5.4, "RPBE": 5.7}, "spread_in_decades": 1.1}, {"celsius": 900, "log10_per_second": {"r²SCAN+rVV10": 6.2, "HSE06-D3(BJ)": 5.9, "rev-vdW-DF2": 6.9, "RPBE": 7.1}, "spread_in_decades": 1.0}, {"celsius": 1100, "log10_per_second": {"r²SCAN+rVV10": 7.3, "HSE06-D3(BJ)": 7.1, "rev-vdW-DF2": 7.9, "RPBE": 8.1}, "spread_in_decades": 0.8}]}, {"of": "Backwards from the path's end over the saddle. The molecule can desorb instead, so this doesn't rank gases by how readily they react.", "rates": [{"celsius": 700, "log10_per_second": {"r²SCAN+rVV10": 10.8, "HSE06-D3(BJ)": 10.4, "rev-vdW-DF2": 10.7, "RPBE": 10.4}, "spread_in_decades": 0.4}, {"celsius": 900, "log10_per_second": {"r²SCAN+rVV10": 11.1, "HSE06-D3(BJ)": 10.8, "rev-vdW-DF2": 11.0, "RPBE": 10.8}, "spread_in_decades": 0.3}, {"celsius": 1100, "log10_per_second": {"r²SCAN+rVV10": 11.4, "HSE06-D3(BJ)": 11.1, "rev-vdW-DF2": 11.3, "RPBE": 11.1}, "spread_in_decades": 0.3}]}]}, "notes": ["HSE06-D3(BJ)'s exact exchange is on VASP's coarser grid (PRECFOCK = Fast). "], "states": {"about": "All of these are r²SCAN+rVV10's, unless a key names another method. An atom's number is its place in the cell, and a bonded neighbour is any atom within about 1.3 times the sum of the covalent radii, which at a saddle can be a mere contact. Energies count from the surface before the step, with any arriving gas far away. An imaginary wavenumber is from DFT's curvature along a direction that the optimiser's model gave, so its size is roughly a lower limit. Stiff vibrations are the harmonic ones above 1300 cm⁻¹, of the atoms around the reacting bonds alone. An atom's moment is that within its Voronoi cell. A slab's gap and edges are those of the whole thin slab at its k-points, surface states and underside included, so they aren't the material's own. Those points omit Γ, so they can overstate even the slab's gap, and serve only to compare states. Where a molecule has no bound empty level, its LUMO is a state of its box. The dipole is the whole cell's, and is positive where its positive end is on top. Bader's charges are from VASP's smooth valence density, in basins that critic2 found, and in tests lay up to 0.23 e from those of our DFT code (about 6% of Si's, and 10% of H's). ", "in_order": [{"state": "the surface before the step", "is": "a minimum", "energy_eV": 0.0, "lengths_Å": {"N126–H125": 3.93, "Ga3–H125": 1.55, "Ga6–N126": 2.07}, "stiff_vibrations_per_cm": [1522, 1982, 3400, 3489], "bonded_neighbours_Å": {"Ga3": "H125 1.55, N13 1.98, N17 1.98, N15 1.98", "Ga6": "N20 1.92, N17 1.93, N16 2.00, N126 2.07", "H125": "Ga3 1.55", "N126": "H128 1.02, H127 1.02, Ga6 2.07, Ga10 2.08"}, "bader_charges_e": {"Ga3": 1.44, "Ga6": 1.61, "H125": -0.35, "N126": -1.4}, "gap_eV": {"r²SCAN+rVV10": 3.72, "HSE06-D3(BJ)": 4.61}, "band_edges_from_the_vacuum_eV": {"r²SCAN+rVV10": {"highest_filled": -7.17, "lowest_empty": -3.45}, "HSE06-D3(BJ)": {"highest_filled": -7.67, "lowest_empty": -3.06}}, "dipole_e_Å": 0.55}, {"state": "the path's start", "is": "a minimum", "energy_eV": -0.19, "lengths_Å": {"N126–H125": 2.79, "Ga3–H125": 1.55, "Ga6–N126": 2.09}, "stiff_vibrations_per_cm": [1541, 1975, 3367, 3494], "bonded_neighbours_Å": {"Ga3": "H125 1.55, N15 1.96, N13 1.97, N17 1.99", "Ga6": "N17 1.93, N16 1.93, N20 1.99, N126 2.09", "H125": "Ga3 1.55", "N126": "H128 1.02, H127 1.02, Al1 2.00, Ga6 2.09"}, "bader_charges_e": {"Ga3": 1.44, "Ga6": 1.61, "H125": -0.36, "N126": -1.54}, "gap_eV": {"r²SCAN+rVV10": 3.63, "HSE06-D3(BJ)": 4.53}, "dipole_e_Å": 0.57, "other_bonds_since_the_reactants": "Al1–N126 formed, and Ga10–N126 parted"}, {"state": "the saddle", "is": "a saddle", "energy_eV": 1.68, "lengths_Å": {"N126–H125": 1.43, "Ga3–H125": 1.8, "Ga6–N126": 1.92}, "angles_deg": {"Ga3–H125–N126": 140, "Ga6–N126–H125": 95}, "imaginary_wavenumber_per_cm": 1175, "stiff_vibrations_per_cm": [1534, 3436, 3539], "bonded_neighbours_Å": {"Ga3": "H125 1.80, N15 2.07, N13 2.08, N17 2.12", "Ga6": "N17 1.92, N126 1.92, N20 1.96, N16 1.97", "H125": "Ga3 1.80", "N126": "H128 1.02, H127 1.02, Ga6 1.92"}, "bader_charges_e": {"Ga3": 0.93, "Ga6": 1.64, "H125": 0.12, "N126": -1.29}, "gap_eV": {"r²SCAN+rVV10": 1.69, "HSE06-D3(BJ)": 2.33}, "dipole_e_Å": 0.54, "other_bonds_since_the_reactants": "Ga10–N126 parted"}, {"state": "the path's end", "is": "a minimum", "energy_eV": 1.19, "lengths_Å": {"N126–H125": 1.03, "Ga3–H125": 2.74, "Ga6–N126": 2.03}, "stiff_vibrations_per_cm": [1605, 1621, 3234, 3389, 3517], "bonded_neighbours_Å": {"Ga3": "N15 2.16, N13 2.16, N17 2.22", "Ga6": "N17 1.88, N20 1.94, N16 1.95, N126 2.03", "H125": "N126 1.03", "N126": "H128 1.02, H127 1.02, H125 1.03, Ga6 2.03"}, "bader_charges_e": {"Ga3": 0.61, "Ga6": 1.64, "H125": 0.49, "N126": -1.34}, "gap_eV": {"r²SCAN+rVV10": 1.47, "HSE06-D3(BJ)": 2.04}, "dipole_e_Å": 0.72, "other_bonds_since_the_reactants": "Ga10–N126 parted"}, {"state": "the surface after the step", "is": "a minimum", "bonded_neighbours_Å": {"Ga3": "N17 1.98, N13 2.00, N15 2.02", "Ga6": "N17 1.98, N16 2.01, N20 2.02"}, "bader_charges_e": {"Ga3": 1.1, "Ga6": 1.09}, "moments_muB": {"cell": 0.0, "Ga3": -0.56, "Ga6": 0.56}, "gap_eV": {"r²SCAN+rVV10": 1.51, "HSE06-D3(BJ)": 1.98}, "band_edges_from_the_vacuum_eV": {"r²SCAN+rVV10": {"highest_filled": -5.71, "lowest_empty": -4.2}, "HSE06-D3(BJ)": {"highest_filled": -5.88, "lowest_empty": -3.9}}, "dipole_e_Å": 0.26}, {"state": "the leaving gas", "is": "a molecule of NH₃", "lengths_Å": {"N126–H125": 1.01}, "stiff_vibrations_per_cm": [1662, 1665, 3447, 3568, 3571], "bonded_neighbours_Å": {"H125": "N126 1.01", "N126": "H127 1.01, H125 1.01, H128 1.01"}, "bader_charges_e": {"H125": 0.41, "N126": -1.23}, "homo_lumo_gap_eV": {"r²SCAN+rVV10": 6.21, "HSE06-D3(BJ)": 6.76}}]}, "structures": {"about": "Positions in Å of the reacting groups and the atoms that hold them, with the vacuum along +z. The slab is periodic in its plane, so two bonded atoms may be printed a cell apart. The minima and saddles are r²SCAN+rVV10's.", "the path's start": "Al1 3.63 0.16 16.25; Ga3 0.86 1.58 16.38; Ga6 3.58 2.94 16.25; N13 1.84 0.02 15.70; N15 -0.95 1.51 15.62; N16 4.65 1.53 15.48; N17 1.78 3.16 15.59; N20 4.49 4.63 15.70; H125 0.72 1.65 17.93; N126 3.50 1.49 17.74; H127 4.39 1.55 18.24; H128 2.76 1.50 18.44", "the saddle": "Al1 3.63 -0.01 15.88; Ga3 0.94 1.60 16.62; Ga6 3.56 3.13 16.28; N13 1.83 -0.02 15.68; N15 -0.91 1.51 15.69; N16 4.56 1.55 15.67; N17 1.79 3.21 15.55; N20 4.54 4.69 15.63; H125 2.05 2.08 17.96; N126 3.25 2.84 18.15; H127 3.98 2.39 18.69; H128 2.90 3.64 18.68", "the path's end": "Al1 3.62 -0.01 15.89; Ga3 0.94 1.59 16.78; Ga6 3.57 3.14 16.20; N13 1.83 -0.03 15.68; N15 -0.92 1.50 15.68; N16 4.56 1.55 15.67; N17 1.80 3.23 15.57; N20 4.55 4.71 15.61; H125 2.80 2.59 18.52; N126 3.65 3.09 18.22; H127 4.48 2.58 18.53; H128 3.66 4.01 18.67"}, "notes_on_the_results": {"doubts": ["As relaxed, the path's start differs from the surface as it was built and described: it has gained 1 Al–N bond.", "As relaxed, the surface differs from the surface as it was built and described: it has gained 1 Ga–N bond."]}, "run_times": ["relaxations with the learned potential PET-MAD and D3(BJ) (128 atoms): 244 s on 8 vCPUs (AMD EPYC).", "search for the step's paths with the learned potential PET-MAD and D3(BJ) (128 atoms): 2,502 s on 16 vCPUs (AMD EPYC).", "r²SCAN+rVV10 relaxation in VASP, with the learned potential PET-MAD choosing the steps, 4 runs (124 to 128 atoms): 672 to 4,441 s each on 32 vCPUs (AMD EPYC, Intel Xeon).", "r²SCAN+rVV10 single point in VASP, after a rough start in RPBE, 8 runs (124 to 128 atoms): 608 to 8,599 s each on 32 vCPUs (AMD EPYC, Intel Xeon).", "r²SCAN+rVV10 search for saddles and their ends in VASP, with the learned potential PET-MAD choosing the steps (128 atoms): 11,117 s on 32 vCPUs (AMD EPYC).", "r²SCAN+rVV10 relaxation of a molecule in VASP, with the learned potential PET-MAD choosing the steps (4 atoms): 136 s on 8 vCPUs (Intel Xeon).", "r²SCAN+rVV10 single point of a molecule in VASP, after a rough start in RPBE (4 atoms): 91 s on 8 vCPUs (AMD EPYC).", "rev-vdW-DF2 single point of a molecule in VASP, after a rough start in RPBE (4 atoms): 31 s on 8 vCPUs (Intel Xeon).", "RPBE single point of a molecule in VASP, after a rough start in RPBE (4 atoms): 19 s on 8 vCPUs (Intel Xeon).", "HSE06-D3(BJ) single point of a molecule in VASP, after a rough start in RPBE (4 atoms): 31 s on 8 vCPUs (Intel Xeon).", "rev-vdW-DF2 single point in VASP, after a rough start in RPBE, 5 runs (124 to 128 atoms): 406 to 788 s each on 32 vCPUs (AMD EPYC, Intel Xeon).", "RPBE single point in VASP, after a rough start in RPBE, 5 runs (124 to 128 atoms): 292 to 648 s each on 32 vCPUs (AMD EPYC, Intel Xeon).", "HSE06-D3(BJ) single point in VASP, after a rough start in RPBE, 5 runs (124 to 128 atoms): 5,774 to 11,192 s each on 32 vCPUs (AMD EPYC, Intel Xeon).", "r²SCAN+rVV10 force constants by finite differences in VASP, 5 runs (124 to 128 atoms): 11,942 to 37,809 s each on 32 vCPUs (AMD EPYC, Intel Xeon).", "r²SCAN+rVV10 force constants by finite differences in VASP (4 atoms): 599 s on 8 vCPUs (Intel Xeon)."]}